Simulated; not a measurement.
{"formula": "Ca3Pt3Ga8", "space_group": "C2/m", "property": "orbital make-up of the electronic states", "method": {"name": "r²SCAN, with Löwdin's projections of the states", "program": "our DFT code", "known_error": "In our tests on 61 crystals, our DFT code and VASP agreed within 0.05 eV on a centre and 1 point on a share nine times in ten, but another choice of orbitals often changes a share by 10 to 60% of itself, and typically moves a centre by 0.1 eV, or by 0.3 for an early metal's d and 0.7 for a metal's p."}, "notes": ["Our DFT code projects the states on free atoms' orbitals, made orthogonal by Löwdin's method, and our own script averages over energy, so counts and shares are approximate.", "A shell's centre is the mean energy of the middle 80% of its filled states, over all its element's atoms, and its marks are the means around their 10% and 90% points. Its count includes its share of the bonds, so a formally empty shell has one too.", "Energies are from the Fermi level, and states are counted down to −12 eV, or −17 for Ga 4s and Ga 4p. A shell may have gaps between its marks, so its centre is a mean and needn't be a level. Weight in a distant band can pull a mark far out, and the centre too.", "Densities of states are of both spins, and are converged to about 5%, except beside narrow peaks and in dips. Those at the Fermi level are averaged over about 0.1 eV, so beside a steep edge they take in its tail.", "The rest of the states lies in shells that aren't named, such as most elements' outer s, or in no orbital, as between the atoms. Most metals' empty p shells aren't projected on, so their neighbours' counts and shares take in part of that weight.", "The empty d shell of Ca is projected on for the shares, and not for the counts.", "The d shell of Ca is wide enough to take in part of the neighbours' states, so its weight at the Fermi level can be too high.", "These states are calculated without spin–orbit coupling, which would split Pt 5d."], "values": {"filled_shells": {"Pt 5d": {"electrons_per_atom": 9.0, "centre_eV": -3.75, "lower_mark_eV": -5.4, "upper_mark_eV": -2.3}, "Ga 4s": {"electrons_per_atom": 1.2, "centre_eV": -6.67, "lower_mark_eV": -9.7, "upper_mark_eV": -1.9}, "Ga 4p": {"electrons_per_atom": 2.3, "centre_eV": -3.49, "lower_mark_eV": -8.0, "upper_mark_eV": -0.6}}, "states_at_the_fermi_level_per_eV_per_atom": 0.32, "mean_states_per_eV_per_atom_in_ranges_from_the_fermi_level": {"−1.5 to 0 eV": 0.36, "−0.3 to 0 eV": 0.27, "0 to 0.3 eV": 0.36, "0 to 1.5 eV": 0.31}, "shares_at_the_fermi_level_percent": {"Ga 4p": 53, "Ca 3d": 18, "Pt 5d": 14, "Ga 4s": 8, "the rest": 7}, "states_at_the_fermi_level_per_eV_per_atom_of_its_element": {"Ca 3d": 0.27, "Pt 5d": 0.2, "Ga 4s": 0.045, "Ga 4p": 0.3}}, "structure": {"cell": {"a": 15.658, "b": 4.361, "c": 9.091, "beta": 124.13}, "sites": [["Ca", "2a", 0, 0, 0], ["Ca", "4i", 0.2891, 0, 0.2964], ["Pt", "2c", 0, 0, 0.5], ["Pt", "4i", 0.3474, 0, 0.9974], ["Ga", "4i", 0.1383, 0, 0.4246], ["Ga", "4i", 0.148, 0, 0.8582], ["Ga", "4i", 0.3448, 0, 0.7169], ["Ga", "4i", 0.4964, 0, 0.325]], "relaxed_in": "r²SCAN", "starting_structure": "a calculated one from the Alexandria database"}, "ground_state": {"method": "r²SCAN", "program": "our DFT code", "energy_above_hull_meV_per_atom": 29, "magnetic_order": "none"}, "notes_on_the_results": {"notes": ["Within 1.5 eV of the Fermi level the density of states, per eV and atom and averaged over about 0.1 eV, is highest (0.44) at −1.25 eV. Within 1.5 eV of the Fermi level it is lowest (0.24) at +1.35 eV."]}, "run_times": {"this_property": ["Our DFT code, r²SCAN single point with density of states, 2 runs (14 atoms, 9×9×9 k-mesh, 17×17×17 k-mesh for the density of states): 3.6 to 4.0 min each on 16 vCPUs (AMD EPYC).", "Of these, the runs added for the analysis of the shells (methods run: r²SCAN) used 58 vCPU-minutes.", "Of these, the runs added for the analysis of the Fermi level (methods run: r²SCAN) used 65 vCPU-minutes.", "A calculation may also rest on runs that weren't added for it."]}}